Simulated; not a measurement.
{"formula": "Mg3Rh2Zn", "space_group": "Cmmm", "property": "plasma frequency and Fermi velocity", "method": {"name": "r²SCAN", "program": "The DFT code and BoltzTraP2 26.3.1", "known_error": "In our tests on 28 metals, its plasma frequencies missed the measured ones by 13% in the median and were mostly too high, most of all in the magnets Fe and FeSn, at 1.7 and 2.6 times the measured."}, "notes": ["BoltzTraP2 interpolated the bands from 908 irreducible k-points. The sums over the Fermi surface are at 300 K, without spin–orbit coupling. The plasma frequency is Drude's, unscreened. All electrons are taken to have one mean free path λ, which isn't calculated. Correlations that make electrons heavier are left out."], "values": {"plasma_frequency_eV": 5.09, "rms_fermi_velocity_1e5_m_per_s": 5.27, "resistivity_times_mean_free_path_1e-16_ohm_m2": 11.9, "lowest_plasma_frequency_eV": 4.24, "highest_plasma_frequency_eV": 5.53, "resistivity_times_mean_free_path_along_best_axis_1e-16_ohm_m2": 9.94, "resistivity_times_mean_free_path_along_worst_axis_1e-16_ohm_m2": 16.7}, "structure": {"cell": {"a": 4.335, "b": 13.027, "c": 3.252}, "sites": [["Mg", "2a", 0, 0, 0], ["Mg", "4i", 0, 0.3241, 0], ["Rh", "4j", 0, 0.1582, 0.5], ["Zn", "2c", 0.5, 0, 0.5]], "relaxed_in": "r²SCAN", "starting_structure": "a calculated one from the Alexandria database"}, "ground_state": {"method": "r²SCAN", "program": "dft", "energy_above_hull_meV_per_atom": 41, "magnetic_order": "none"}, "notes_on_the_results": {"notes": ["The plasma frequency is 5.53 eV along a, 5.39 along b and 4.24 along c, with a root mean square of 5.09. On their own k-mesh, these sums have 0.55 states per eV and atom at the Fermi level.", "The resistivity times λ is 9.94 × 10⁻¹⁶ Ω m² along a, 10.9 along b and 16.7 along c, with a harmonic mean of 11.9."]}, "run_times": {"this_property": ["r²SCAN single point with band energies, 3 runs (6 atoms, 480 k-points): from 11 s (bands at 136 k-points) to 13 s (bands at 320 k-points) on 4 vCPUs (AMD EPYC), summing to 36 s.", "r²SCAN single point with band energies, 2 runs (6 atoms, 480 k-points): 8 s (bands at 360 k-points) and 9 s (bands at 908 k-points) on 16 vCPUs (AMD EPYC).", "BoltzTraP2, band interpolation and Boltzmann transport, 3 runs (6 atoms): from 6 s (4 bands, 136 irreducible k-points) to 12 s (5 bands, 908 irreducible k-points) on 4 vCPUs (AMD EPYC), summing to 25 s.", "Together these used 8.6 vCPU-minutes."]}}